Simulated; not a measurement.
{"formula": "K2Cu2VTe4", "space_group": "C222", "property": "relaxed structure and formation energy", "method": {"name": "r²SCAN+rVV10", "program": "dft"}, "notes": ["A learned potential took the relaxation's first steps, and DFT finished it. No distortion of lower symmetry was looked for, except any that an order of spins or orbitals brings, so the crystal may be unstable against one.", "The values with spin–orbit coupling rest on a further run, with no atom moved and the spins started along c. All the others leave it out.", "The hull is built from a list of measured and predicted phases of these elements, in the same method. Most of those were relaxed by a learned potential and then loosely by DFT, which in a few left the potential's cell as it was.", "In our tests the cohesive energies of 22 transition metals missed by 0.4 eV per atom on average, and a compound carries its elements' errors in proportion.", "The states at the Fermi level are averaged over about 0.1 eV.", "A label such as Cu1 counts that element's sites, in the structure's order.", "The formation energy is relative to bcc K, fcc Cu, bcc V and trigonal Te.", "Our list of phases has no other structure of this formula, so none was compared.", "r²SCAN+rVV10 can give a metal moments that are too large, or that the real one lacks, and can choose the wrong order."], "structure": {"cell": {"a": 6.044, "b": 13.968, "c": 6.06}, "sites": [["K", "4k", 0.25, 0.25, 0.2486], ["Cu", "2a", 0, 0, 0], ["Cu", "2c", 0.5, 0, 0.5], ["V", "2b", 0, 0.5, 0], ["Te", "8l", 0.2493, 0.3957, 0.7511]], "relaxed_in": "r²SCAN+rVV10", "before_relaxation": {"source": "a guess, made by putting other elements into another crystal's structure, and relaxing or resizing it with learned potentials", "space_group": "C222", "cell": {"a": 6.024, "b": 14.53, "c": 6.021}, "sites": [["K", "4k", 0.25, 0.25, 0.2475], ["Cu", "2a", 0, 0, 0], ["Cu", "2c", 0.5, 0, 0.5], ["V", "2b", 0, 0.5, 0], ["Te", "8l", 0.2472, 0.397, 0.7526]]}}, "values": {"formation_energy_eV_per_atom": -0.644, "energy_above_hull_meV_per_atom": 0, "cohesive_energy_eV_per_atom": 3.43, "band_gap_eV": 0.0, "states_at_fermi_level_per_eV_per_atom": 0.29, "unenhanced_sommerfeld_coefficient_mJ_per_K2_per_mol_of_atoms": 0.69, "density_g_per_cm3": 4.98, "volume_Å3_per_atom": 28.42, "magnetic_order": "ferromagnetic", "kind_of_order_is_decided_in_this_method": true, "net_moment_μB_per_formula_unit": 1.0, "formation_energy_with_spin_orbit_eV_per_atom": -0.638, "band_gap_with_spin_orbit_eV": 0.0, "states_at_fermi_level_with_spin_orbit_per_eV_per_atom": 0.29, "dimensions_of_bonding": 3, "is_polar": false, "nearest_neighbours_Å": {"V–Te": 2.58, "Cu–Te": 2.59, "K–Te": 3.64}, "neighbours": {"K": "8 Te (4 at 3.64, 2 at 3.65 and 2 at 3.66 Å) [KTe₈ cube]", "Cu1": "4 Te at 2.59 Å and 2 V at 3.02 Å [CuTe₄ tetrahedron]", "Cu2": "4 Te at 2.59 Å and 2 V at 3.03 Å [CuTe₄ tetrahedron]", "V": "4 Te at 2.58 Å and 4 Cu (2 at 3.02 and 2 at 3.03 Å) [VTe₄ tetrahedron]", "Te": "1 V at 2.58 Å, 2 Cu at 2.59 Å and 4 K (2 at 3.64, 1 at 3.65 and 1 at 3.66 Å)"}, "lowest_mixture_of_other_formulas": [{"formula": "K3Cu4Te4", "space_group": "Pbam", "share_of_atoms": 0.611, "formation_energy_eV_per_atom": -0.605, "structure_is_by_analogy": true}, {"formula": "VTe2", "space_group": "Pa-3", "share_of_atoms": 0.183, "formation_energy_eV_per_atom": -0.547, "structure_is_by_analogy": true}, {"formula": "V3Te4", "space_group": "C2/m", "share_of_atoms": 0.117, "formation_energy_eV_per_atom": -0.595, "structure_is_from": "the Materials Project"}, {"formula": "K5Te3", "space_group": "I4/m", "share_of_atoms": 0.089, "formation_energy_eV_per_atom": -1.177, "structure_is_from": "the Materials Project"}], "energy_above_that_mixture_meV_per_atom": 0}, "notes_on_the_results": {"notes": ["Through its 4 Te, each Cu shares edges with 2 V, and corners with 4 Cu (Cu–Te–Cu 111°). Through its 4 Te, V shares edges with 4 Cu. That count leaves out K.", "The relaxed crystal is itself among the listed phases, one built by analogy with a form of Cs₂Cu₂VTe₄.", "It has no gap, as the valence and conduction bands overlap, by at least 0.65 eV.", "With spin–orbit coupling it has no gap, as the valence and conduction bands, of both spins together, overlap by at least 0.65 eV. Without it there is none, as they overlap by at least 0.65 eV. The two overlaps come from different k-points, so a change in them needn't all be the coupling's."], "on_the_method": {"known_error": "On compounds with a large volume per atom in our tests, it missed measured formation enthalpies by 0.06 eV per atom and volumes by 1.7% on average. Its competing phases and elements may have used any of our builds. Put on one zero, their energies agreed within 0.13 meV per atom in nine of ten, but about one magnetic run in fifty ended in another state."}}, "run_times": {"relaxation_and_ground_state": ["The learned potential PET-OMat, first guess at the structure, which DFT may not use (9 atoms): 6 s on 4 vCPUs (Intel Xeon).", "r²SCAN+rVV10 single point, 2 runs (9 atoms): 27 s (200 k-points, light settings) and 33 s (36 k-points, spin-polarised) on 4 vCPUs (Intel Xeon).", "r²SCAN+rVV10 single point, 15 runs (spin-polarised): from 16 s (9 atoms, 200 k-points, light settings) to 2.3 min (36 atoms, 96 k-points) on 16 vCPUs, summing to 12 min.", "r²SCAN+rVV10 relaxation (9 atoms, 160 k-points, spin-polarised, 5 steps): 44 s on 16 vCPUs (Intel Xeon).", "r²SCAN+rVV10 single point with band energies, 5 runs (9 atoms, 384 k-points, spin-polarised): from 31 s (bands at 10 k-points) to 51 s (bands at 18 k-points) on 16 vCPUs (Intel Xeon), summing to 3.4 min.", "r²SCAN+rVV10 single point with density of states (9 atoms, 90 k-points, 720-point k-mesh for the density of states, spin-polarised): 43 s on 16 vCPUs (Intel Xeon).", "r²SCAN+rVV10+SOC single point with density of states (9 atoms, 90 k-points, 720-point k-mesh for the density of states): 1.9 min on 16 vCPUs (Intel Xeon).", "r²SCAN+rVV10+SOC single point with band energies (9 atoms, 90 k-points, bands at 18 k-points): 58 s on 16 vCPUs (Intel Xeon).", "Together these used 5.5 vCPU-hours."]}}